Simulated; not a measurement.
{"material": "amorphous SiO₂/largely crystalline HfO₂ with an oxide layer of 50% Be and 50% Ra", "family": "dipole layers between amorphous silica and largely crystalline hafnia", "design": {"dopant": "Ra", "codopant": "Be", "share": 50}, "added_cations_1e14_per_cm2": {"Be": 3.63, "Ra": 3.63}, "method": "Learned potentials made this structure. NEP89 quenched the two films, and PET-MAD relaxed them, and then, with every mass set to 25 u, melted the middle of the stack at 5000 K, held it at 3200 K for 4.5 ps, cooled it to 1400 K in 9 ps and then to 100 K, and relaxed it. r²SCAN at 500 eV (PAW, Γ point, dipole correction) then relaxed it for up to 12 steps, towards 0.12 eV/Å. Atoms tagged 0 stayed where the potentials put them, and those tagged 2 moved as one body. The undoped stacks' and crystalline oxides' values were calculated beforehand in the DFT code, with the same PAW files. A threshold shift is the vacuum step of a blank, which is the same stack with a layer of HfO₂, less this stack's.", "check_against_measurements": "This method missed its check: for six elements, differences between mean shifts were 0.32 V off, where 0.25 was allowed and predicting no change gives 0.44. That supports a large change's direction, and not its size. The other quantities are unchecked. No measured shift was compared for Be. No measured shift was compared for Ra.", "limits": "There is no silicon channel, gate metal or fixed charge, and the layer was put at the interface by hand. The potentials have no explicit long-range electrostatics. PET-MAD's energies favour large dipoles more than r²SCAN's do, so it probably exaggerates differences between layers. The slab's free faces can set its gap. The melt's height is fixed by an assumed volume for each oxide, which the added thickness mostly repeats.", "note": "This is one small glass. Its step scatters from glass to glass by 0.6 to 1.2 V, depending on the layer, so only the mean of many is a prediction. A state's shares are as the DFT code divides it among the atoms, and another division would give other shares.", "zero_of_the_shifts": "The blank only adds HfO₂ to HfO₂, which should shift nothing, yet its vacuum step lies 0.26 ± 0.05 V from that of the stack with no layer, for an unknown cause. So the zero of these shifts is unsure by about that much, and those from the blank were mostly more negative than the measured ones.", "threshold_shift_of_all_cells_V": {"mean": -0.628, "standard_error": 0.077, "cells": 128, "mean_from_the_stack_with_no_layer": -0.363}, "r2SCAN": {"vacuum_step_hafnia_less_silica_eV": -0.455, "slab_gap_eV": 4.337, "highest_filled_state_shares": {"Si": 0.0, "O": 0.94, "Hf": 0.05, "Ra": 0.01, "Be": 0.0}, "lowest_empty_state_shares": {"Si": 0.09, "O": 0.62, "Hf": 0.18, "Ra": 0.08, "Be": 0.02}, "threshold_shift_V": -0.964, "largest_force_left_eV_per_angstrom": 0.151, "dopants": {"Be": {"effective_coordination_number": 3.13, "oxygen_bond_angstrom": 1.575, "share_of_its_oxygens_on_Si": 0.55, "share_of_its_oxygens_on_Hf": 0.64}, "Ra": {"effective_coordination_number": 6.29, "oxygen_bond_angstrom": 2.834, "share_of_its_oxygens_on_Si": 0.36, "share_of_its_oxygens_on_Hf": 0.86}}, "Si_O_Si_bridges": 41, "oxygens_on_one_Si": 14, "O_O_bonds": 0}, "structure_from_the_learned_potentials": {"cell_angstrom": [10.5, 10.5, 29.0], "elements": "Si O O Si Si Si Si O O Si Si O Si O O O O O O Si O O Si O O O O Si O Si O Si O O O O O O Si O O O Si O Si O Si Si O Si O Si Si O O Si O O O O O O O Si O Si O O O O O O O O O Hf Hf Hf O O O Hf O Hf O Hf O Hf Hf Hf O O O Hf O O Hf Hf O O Hf Hf O O O Hf O O Hf O O Hf O O O O O Hf Hf O O Hf O O Hf O O Hf Hf O O O O O O O O O O O Hf O O O O Ra O O Ra O O Be Be Ra O Ra Be Be O O", "tags": "0001100000110101011101100110010111110111010011111000110111100100101010101212122222122221221121121121212111221112112121221122122221112112112111221111111111111111", "positions_angstrom": [[0.76, 0.581, 5.979], [4.452, 4.374, 8.145], [8.65, 3.185, 6.868], [2.287, 3.602, 11.702], [10.043, 3.45, 10.325], [4.683, 7.5, 6.679], [5.706, 1.906, 6.072], [0.191, 9.733, 6.686], [2.17, 0.05, 5.327], [8.631, 1.666, 6.279], [6.542, 6.085, 10.55], [5.034, 6.362, 10.101], [9.533, 9.768, 7.829], [8.032, 8.334, 14.755], [4.379, 6.017, 6.066], [0.838, 4.06, 11.107], [1.183, 1.844, 6.905], [1.745, 0.243, 9.956], [8.325, 4.032, 14.961], [7.274, 3.184, 11.501], [5.341, 3.475, 5.807], [5.964, 10.271, 9.35], [6.792, 4.128, 14.445], [3.704, 10.429, 7.582], [3.813, 7.754, 8.035], [3.069, 10.18, 12.181], [6.715, 4.476, 10.647], [9.352, 4.511, 7.472], [2.787, 3.875, 6.169], [1.82, 5.197, 14.154], [4.206, 8.718, 5.688], [9.509, 7.65, 15.084], [9.985, 9.852, 9.366], [0.003, 8.766, 14.41], [8.878, 3.37, 11.454], [6.89, 1.643, 11.043], [7.197, 1.58, 5.529], [5.522, 9.872, 11.88], [3.201, 4.419, 9.209], [6.26, 5.682, 14.484], [8.646, 0.603, 7.522], [3.525, 3.945, 10.706], [1.56, 3.396, 7.116], [2.054, 3.38, 8.661], [3.739, 7.129, 9.516], [0.497, 4.397, 14.691], [4.14, 8.995, 11.906], [2.823, 0.786, 11.0], [3.538, 8.347, 10.543], [7.62, 7.162, 7.827], [9.89, 1.242, 5.286], [4.726, 0.668, 8.612], [6.597, 0.03, 10.841], [2.29, 2.01, 11.883], [8.622, 8.436, 7.824], [0.186, 0.481, 10.259], [7.436, 6.826, 9.407], [4.025, 1.22, 9.976], [5.644, 3.319, 15.265], [9.582, 4.357, 9.068], [0.354, 4.46, 6.837], [10.465, 0.357, 11.845], [4.675, 0.869, 5.352], [4.265, 4.461, 6.521], [10.258, 1.955, 9.764], [3.661, 10.243, 5.957], [2.631, 5.947, 9.362], [8.454, 5.859, 7.243], [7.015, 7.006, 11.839], [5.608, 1.663, 7.689], [6.718, 3.404, 12.988], [6.298, 7.531, 6.94], [4.116, 6.283, 17.607], [6.519, 1.584, 23.712], [8.985, 6.911, 18.922], [5.081, 1.583, 22.186], [2.874, 3.568, 19.797], [10.336, 5.078, 22.182], [6.193, 10.332, 21.899], [8.964, 5.077, 23.65], [3.667, 6.838, 21.706], [10.331, 1.583, 22.183], [7.655, 2.325, 18.687], [5.079, 8.584, 22.192], [3.665, 10.336, 21.703], [7.666, 10.332, 23.284], [8.926, 3.323, 21.698], [3.492, 6.735, 19.386], [7.669, 6.831, 23.284], [7.67, 3.328, 23.282], [9.932, 1.611, 20.073], [7.616, 4.81, 19.831], [3.708, 8.588, 23.664], [4.268, 4.322, 16.44], [4.671, 5.032, 20.06], [8.919, 6.833, 21.699], [1.112, 9.557, 18.511], [9.2, 3.394, 19.44], [1.267, 8.583, 23.711], [2.014, 5.262, 19.331], [2.416, 6.833, 23.288], [6.109, 3.606, 19.156], [6.202, 3.331, 21.89], [10.073, 4.189, 17.787], [4.788, 8.317, 19.901], [0.124, 6.072, 18.28], [0.953, 3.331, 21.891], [6.525, 5.079, 23.712], [3.036, 1.37, 17.504], [8.779, 0.699, 14.267], [10.291, 9.073, 20.004], [2.418, 3.331, 23.285], [5.103, 1.738, 20.081], [1.389, 6.559, 13.375], [0.946, 6.833, 21.898], [2.865, 10.26, 19.093], [0.944, 10.334, 21.897], [8.83, 10.455, 19.529], [2.414, 10.334, 23.288], [8.96, 8.583, 23.654], [10.103, 5.147, 20.158], [9.36, 9.831, 13.046], [3.709, 1.583, 23.66], [3.674, 3.329, 21.702], [4.952, 10.32, 19.438], [6.194, 6.834, 21.9], [1.273, 5.08, 23.711], [10.33, 8.584, 22.184], [5.085, 5.08, 22.187], [4.404, 7.907, 13.05], [6.115, 4.551, 17.46], [1.712, 7.636, 18.376], [8.916, 10.334, 21.697], [5.48, 8.374, 15.513], [1.82, 2.243, 18.868], [6.52, 8.582, 23.714], [3.016, 2.719, 16.052], [9.827, 10.418, 17.831], [1.267, 1.586, 23.712], [4.798, 0.392, 17.523], [6.232, 7.555, 13.959], [10.016, 7.118, 16.508], [3.713, 5.082, 23.656], [8.959, 1.578, 23.657], [2.904, 5.486, 15.34], [2.874, 8.22, 15.462], [9.433, 6.346, 14.068], [6.955, 9.921, 19.029], [6.711, 7.223, 17.721], [7.9, 9.624, 11.345], [4.125, 3.251, 18.247], [10.451, 6.985, 12.959], [9.547, 4.892, 14.602], [0.112, 1.991, 15.744], [9.6, 7.904, 12.025], [6.83, 0.895, 15.997], [8.672, 6.066, 20.19], [8.216, 8.013, 11.396], [2.608, 4.23, 13.121], [1.8, 10.496, 16.709]]}, "structure_after_r2SCAN": {"cell_angstrom": [10.5, 10.5, 29.0], "elements": "Si O O Si Si Si Si O O Si Si O Si O O O O O O Si O O Si O O O O Si O Si O Si O O O O O O Si O O O Si O Si O Si Si O Si O Si Si O O Si O O O O O O O Si O Si O O O O O O O O O Hf Hf Hf O O O Hf O Hf O Hf O Hf Hf Hf O O O Hf O O Hf Hf O O Hf Hf O O O Hf O O Hf O O Hf O O O O O Hf Hf O O Hf O O Hf O O Hf Hf O O O O O O O O O O O Hf O O O O Ra O O Ra O O Be Be Ra O Ra Be Be O O", "tags": "0001100000110101011101100110010111110111010011111000110111100100101010101212122222122221221121121121212111221112112121221122122221112112112111221111111111111111", "positions_angstrom": [[0.76, 0.581, 5.979], [4.452, 4.374, 8.145], [8.65, 3.185, 6.868], [2.186, 3.674, 11.72], [9.889, 3.444, 10.365], [4.683, 7.5, 6.679], [5.706, 1.906, 6.072], [0.191, 9.733, 6.686], [2.17, 0.05, 5.327], [8.631, 1.666, 6.279], [6.402, 6.081, 10.509], [4.884, 6.397, 10.116], [9.533, 9.768, 7.829], [7.595, 8.422, 14.376], [4.379, 6.017, 6.066], [0.709, 4.011, 11.124], [1.183, 1.844, 6.905], [1.623, 0.449, 9.942], [7.94, 4.114, 14.869], [7.071, 3.203, 11.468], [5.341, 3.475, 5.807], [5.901, 10.238, 9.334], [6.4, 4.1, 14.39], [3.704, 10.429, 7.582], [3.813, 7.754, 8.035], [2.907, 10.23, 12.12], [6.556, 4.466, 10.536], [9.352, 4.511, 7.472], [2.787, 3.875, 6.169], [1.448, 5.233, 14.121], [4.206, 8.718, 5.688], [8.954, 7.694, 14.982], [9.968, 9.846, 9.365], [-0.424, 8.773, 14.488], [8.682, 3.427, 11.458], [6.713, 1.644, 11.036], [7.197, 1.58, 5.529], [5.334, 9.794, 11.825], [3.172, 4.445, 9.197], [5.771, 5.625, 14.426], [8.646, 0.603, 7.522], [3.425, 4.058, 10.732], [1.56, 3.396, 7.116], [2.054, 3.38, 8.661], [3.605, 7.144, 9.492], [0.112, 4.408, 14.548], [3.898, 8.998, 11.832], [2.75, 0.884, 10.976], [3.3, 8.387, 10.452], [7.62, 7.162, 7.827], [9.89, 1.242, 5.286], [4.726, 0.668, 8.612], [6.436, 0.028, 10.856], [2.326, 2.097, 11.915], [8.622, 8.436, 7.824], [0.059, 0.502, 10.309], [7.321, 6.806, 9.374], [3.985, 1.237, 9.951], [5.351, 3.181, 15.228], [9.582, 4.357, 9.068], [0.354, 4.46, 6.837], [10.316, 0.334, 11.881], [4.675, 0.869, 5.352], [4.265, 4.461, 6.521], [10.018, 1.941, 9.811], [3.661, 10.243, 5.957], [2.528, 5.951, 9.257], [8.454, 5.859, 7.243], [6.825, 6.986, 11.812], [5.608, 1.663, 7.689], [6.392, 3.468, 12.887], [6.298, 7.531, 6.94], [3.211, 7.123, 17.733], [5.4, 1.903, 23.733], [8.08, 7.249, 18.958], [3.962, 1.902, 22.207], [1.964, 3.796, 19.659], [9.217, 5.397, 22.203], [5.074, 10.651, 21.92], [7.845, 5.396, 23.671], [2.548, 7.157, 21.728], [9.212, 1.901, 22.204], [6.602, 2.579, 18.865], [3.96, 8.903, 22.213], [2.546, 10.655, 21.724], [6.547, 10.65, 23.305], [7.806, 3.642, 21.72], [2.43, 7.114, 19.422], [6.55, 7.15, 23.305], [6.551, 3.647, 23.303], [8.956, 1.95, 20.098], [6.578, 5.181, 19.8], [2.589, 8.907, 23.685], [3.725, 4.107, 16.141], [3.634, 5.296, 20.029], [7.8, 7.152, 21.72], [0.127, 9.873, 18.518], [8.158, 3.705, 19.488], [0.148, 8.902, 23.732], [1.055, 5.482, 19.218], [1.297, 7.152, 23.309], [5.099, 3.937, 19.142], [5.083, 3.65, 21.912], [9.038, 4.44, 17.841], [3.76, 8.679, 20.055], [-0.837, 6.322, 18.325], [-0.166, 3.649, 21.912], [5.406, 5.398, 23.733], [2.192, 1.479, 17.419], [8.292, 0.732, 14.18], [9.253, 9.442, 20.011], [1.299, 3.65, 23.306], [3.951, 2.073, 20.07], [1.066, 6.619, 13.383], [-0.174, 7.152, 21.919], [1.902, 10.538, 19.088], [-0.176, 10.653, 21.918], [7.829, 10.81, 19.54], [1.295, 10.653, 23.309], [7.841, 8.902, 23.675], [9.07, 5.448, 20.192], [9.06, 9.901, 13.068], [2.59, 1.902, 23.681], [2.555, 3.648, 21.724], [4.032, 10.592, 19.461], [5.075, 7.153, 21.921], [0.154, 5.399, 23.732], [9.211, 8.902, 22.205], [3.966, 5.399, 22.208], [4.036, 7.865, 12.94], [5.18, 4.818, 17.393], [0.643, 7.936, 18.503], [7.797, 10.652, 21.718], [5.101, 8.462, 15.376], [0.901, 2.515, 18.64], [5.401, 8.901, 23.735], [2.512, 2.561, 15.788], [8.79, 10.75, 17.805], [0.148, 1.905, 23.734], [3.936, 0.487, 17.507], [5.796, 7.499, 13.875], [9.123, 7.204, 16.483], [2.594, 5.401, 23.677], [7.84, 1.896, 23.678], [2.459, 5.504, 15.383], [2.3, 8.348, 15.519], [9.064, 6.386, 13.99], [6.004, 10.157, 19.055], [5.797, 7.419, 17.796], [7.728, 9.638, 11.33], [3.224, 3.48, 18.075], [10.151, 7.03, 12.952], [9.171, 4.932, 14.464], [-0.806, 2.26, 15.98], [9.405, 7.938, 11.985], [6.202, 0.49, 15.965], [7.675, 6.397, 20.187], [8.015, 8.023, 11.441], [2.411, 4.367, 13.128], [0.875, 10.645, 16.704]]}, "run_times": ["melt and quench of 2 cells with the learned potential PET-MAD, 64 runs (160 atoms): 2,158 to 6,108 s each on 4 vCPUs (AMD EPYC, Intel Xeon).", "r²SCAN relaxation, 128 runs (160 atoms): 242 to 1,417 s each on 16 vCPUs (AMD EPYC, Intel Xeon).", "HSE06 single point, 4 runs (160 atoms): 644 to 973 s each on 16 vCPUs (AMD EPYC, Intel Xeon)."]}